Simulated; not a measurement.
{"what": "The passage of one Li atom through graphene with a four-atom hole (one C and its three neighbours) whose 6 rim atoms each carry one H.", "series": ["Metals through graphene with a four-atom hole (one C and its three neighbours) whose 6 rim atoms each carry one H (the metal changes)", "Li through openings in graphene (the opening changes)"], "method": "Plane-wave PAW DFT in our DFT code, with a smooth cutoff about 510 eV, Gaussian smearing of 0.05 eV, a dipole correction and a search for lower electronic states at each minimum and top. Structures, and every value that names no other method, are from r²SCAN+rVV10 on a shifted 2×2 k-mesh, at its own lattice constant. The values of HSE06+rVV10, rev-vdW-DF2, RPBE are single points at those structures, and not their own minima or saddles. HSE06's rVV10 has our DFT code's own fitted damping. RPBE has no dispersion. Each value under energies includes the change that r²SCAN+rVV10 gave on a shifted 4×4 k-mesh. The periodic cell is neutral, with one guest, and the sheet free-standing, with no substrate, metal film or field. Energies are static, with no zero-point or thermal terms, and with collinear spin and no spin–orbit coupling.", "search": "The learned potential PET-MAD-S 1.6 proposed the structures: it dropped the atom on up to ten spots of each face (or of one, where they're alike) and put it at 16 random places in the sheet, all within 3.0 Å of the defect's middle, and relaxed 4 ways through, of which 1 had its minima relaxed in DFT. The minima and tops given here were then relaxed in r²SCAN+rVV10, with every atom free and the cell fixed, the tops by a climbing elastic band. The atom was also dropped into the widest channel in r²SCAN+rVV10 itself. The path is the lowest over all those hops, which may be joined through copies by symmetry. Hops that looked far lower than the highest weren't climbed. No path was tried on which the atom stays behind in place of one of the sheet's, so a lower route may exist.", "lab_check": "The barriers are unchecked, as we found no measured one for a metal's passage through a known opening. Against related measurements, mostly on supported sheets or bulk crystals, r²SCAN+rVV10 missed two of our marks. Taking a top under the free atom's energy plus 0.3 eV as passable, it gave 4 of 5 reported outcomes (3 of them inferred with DFT's help), but not the only one that was blocked, Au at bilayer silica. For K on graphene it gave a binding 46% (0.46 eV) stronger, and a height just over 7% lower, than those on graphite, against marks of 25% and 7%. It met our marks on 6 bond lengths in graphene's holes (1.2% off on average; 4 are EXAFS fits of N-doped carbon powders) and on adatoms' sites and magnetism (5 of 6 right, but not Co's site).", "known_errors": "The search can miss a lower path or minimum. A second one, with other random starts and twice the effort, moved 5 of 58 random cases' barriers by over 0.1 eV: one down by 0.4 eV (53%), and four up by 8 to 14%. Another learned potential led DFT to a barrier over 0.1 eV lower in 2 of 27 (by 4 to 5%), and to such a deeper minimum in 1 of 28 (by 7% of its binding). Cells about twice as large moved 10 barriers by 0.05 eV on average (1.5% of their mean, but 45% of the smallest), and their binding energies by up to 7%, though the cases that depend most on the k-mesh weren't among them. In 4 cases VASP, on the same structures, differed by up to 0.02 eV in the barrier (at most 8%) and up to 0.13 eV in the binding energy (29% of that one).", "definitions": "A minimum counts if the guest has pulled none of the sheet's atoms from its place and lies within 3.8 Å of the defect's axis, or else only where no other was found. A landing is the lowest such one that an atom dropped from that side relaxed into, which can lie within the sheet, or at which the proposed paths stopped at over 0.5 Å from the middle on that side, if the way from there has the same top. A barrier is the path's top over that landing, so it leaves out the energy to get away again afterwards. The binding energy is the free atom's and the empty sheet's, less that of the deepest minimum that counts, which needn't lie on the path. A height is over the sheet's middle plane, as that lies about the atom. The solid metal is bcc Li.", "empty_sheet": {"cell": "C68H6", "unstrained_lattice_constant_A": 2.455, "faces_are_alike": true, "widest_straight_channel_radius_to_the_nuclei_A": 1.66, "buckling_A": 1.85, "cell_moment_muB": {"r²SCAN+rVV10": 2.0, "HSE06+rVV10": 2.0, "rev-vdW-DF2": 2.0, "RPBE": 2.0}, "work_function_of_the_upper_face_eV": 4.23, "about": "This is the lowest form that was found from starts near the plain cut. One whose atoms have hopped to other sites could be lower.", "largest_move_as_the_opening_relaxed_A": 1.59}, "free_atom_moment_muB": {"r²SCAN+rVV10": 1.0, "HSE06+rVV10": 1.0, "rev-vdW-DF2": 1.0, "RPBE": 1.0}, "energies": {"barrier_from_above_eV": {"r²SCAN+rVV10": 0.64, "HSE06+rVV10": 0.73, "rev-vdW-DF2": 0.59, "RPBE": 0.57}, "binding_energy_eV": {"r²SCAN+rVV10": 1.95, "HSE06+rVV10": 1.98, "rev-vdW-DF2": 1.99, "RPBE": 1.73}, "top_over_the_free_atom_eV": {"r²SCAN+rVV10": -1.32, "HSE06+rVV10": -1.25, "rev-vdW-DF2": -1.4, "RPBE": -1.17}, "deepest_minimum_over_the_solid_metal_eV": {"r²SCAN+rVV10": -0.33}, "top_over_the_solid_metal_eV": {"r²SCAN+rVV10": 0.3}, "deepest_minimum_over_an_adatom_on_the_perfect_sheet_eV": {"r²SCAN+rVV10": -0.57, "HSE06+rVV10": -0.65, "rev-vdW-DF2": -0.68, "RPBE": -0.7}, "top_over_an_adatom_on_the_perfect_sheet_eV": {"r²SCAN+rVV10": 0.07, "HSE06+rVV10": 0.08, "rev-vdW-DF2": -0.09, "RPBE": -0.14}}, "agreement": {"barrier_from_above": "The 4 functionals span 0.16 eV (25% of r²SCAN+rVV10's value), and agree on the sign.", "binding_energy": "The 4 functionals span 0.26 eV (13% of r²SCAN+rVV10's value), and agree on the sign.", "top_over_the_free_atom": "The 4 functionals span 0.23 eV (17% of r²SCAN+rVV10's value), and agree on the sign."}, "rates": {"about": "log₁₀ of the passages a second of an atom at the upper landing, by Arrhenius's law with an assumed, and not calculated, attempt frequency of 10¹³ per second. It leaves out getting away on the far side, and the atom's leaving by easier ways.", "at_100_C": {"r²SCAN+rVV10": 4.4, "HSE06+rVV10": 3.1, "rev-vdW-DF2": 5.0, "RPBE": 5.3, "spread_in_decades": 2.2}, "at_400_C": {"r²SCAN+rVV10": 8.2, "HSE06+rVV10": 7.5, "rev-vdW-DF2": 8.6, "RPBE": 8.7, "spread_in_decades": 1.2}}, "landing_from_above": {"height_A": 1.41, "nearest_neighbours_A": {"C": [2.17, 2.18, 2.21, 2.22, 2.24]}, "guest_hirshfeld_moment_muB": 0.0, "guest_bader_charge_e": 0.9, "largest_move_of_a_sheet_atom_A": 1.72, "cell_moment_muB": {"r²SCAN+rVV10": 1.0, "HSE06+rVV10": 1.0, "rev-vdW-DF2": 0.99, "RPBE": 1.0}, "work_function_of_the_upper_face_eV": 3.81}, "top_of_the_path": {"height_A": 0.0, "nearest_neighbours_A": {"H": [1.83, 1.83], "C": [2.19, 2.19]}, "guest_hirshfeld_moment_muB": 0.01, "guest_bader_charge_e": 0.91, "largest_move_of_a_sheet_atom_A": 0.39, "cell_moment_muB": {"r²SCAN+rVV10": 1.0, "HSE06+rVV10": 1.0, "rev-vdW-DF2": 1.0, "RPBE": 1.0}, "work_function_of_the_upper_face_eV": 4.09, "energy_of_bending_the_sheet_alone_eV": 0.27}, "path": {"about": "From above to below, in r²SCAN+rVV10, without the finer mesh. Energies count from the landing from above, and the images' include the smearing's entropy.", "steps": [{"minimum_eV": 0.0, "height_A": 1.41, "nearest_neighbours_A": {"C": [2.17, 2.18, 2.21, 2.22, 2.24]}}, {"hop": "climbed", "top_eV": 0.64, "images_height_A": [1.41, 1.45, 1.51, 1.06, 0.0, -1.06, -1.44, -1.45, -1.41], "images_eV": [0.0, 0.04, 0.29, 0.43, 0.64, 0.43, 0.3, 0.04, 0.0], "images_cell_moment_muB": [1.0, 1.0, 1.0, 1.0, 1.0, 1.0, 1.0, 1.0, 1.0]}, {"minimum_eV": 0.0, "height_A": -1.41, "nearest_neighbours_A": {"C": [2.17, 2.18, 2.21, 2.22, 2.24]}}], "crosses_this_far_from_the_axis_A": 0.6}, "structures": {"about": "Cartesian positions in Å, from r²SCAN+rVV10, of the guest and of 24 of the sheet's atoms about its way.", "cell": [[14.728, 0.0, 0.0], [-7.364, 12.755, 0.0], [0.0, 0.0, 14.0]], "empty": ["C -1.37 2.21 0.92", "C -1.26 3.55 0.54", "C 1.23 -2.29 -0.92", "C 2.45 -2.87 -0.54", "C 2.52 0.05 -0.02", "C 3.68 -0.70 -0.20", "C 1.30 2.16 0.02", "C 2.51 1.45 0.00", "C 1.24 3.54 0.20", "C -3.67 -0.69 0.25", "C -3.65 -2.11 0.00", "C -2.43 -2.83 -0.25", "C -2.55 0.05 0.67", "C -3.72 2.15 0.33", "C -2.54 1.46 0.68", "C 0.00 -4.30 -0.33", "C -1.23 -2.23 -0.67", "C -0.01 -2.93 -0.68", "H -1.23 -1.19 -0.97", "H -1.65 -0.47 0.97", "H -0.54 1.70 1.38", "H 0.41 1.59 -0.18", "H 1.58 -0.44 0.17", "H 1.20 -1.31 -1.38"], "landing_from_above": ["Li 2.20 -1.23 0.84", "C -1.30 2.17 0.65", "C -1.23 3.53 0.33", "C 1.16 -2.31 -0.80", "C 2.43 -2.88 -0.57", "C 2.60 0.15 -0.89", "C 3.72 -0.67 -0.61", "C 1.34 2.23 -0.56", "C 2.54 1.52 -0.54", "C 1.25 3.55 -0.11", "C -3.68 -0.70 0.39", "C -3.67 -2.12 0.19", "C -2.45 -2.85 -0.02", "C -2.53 0.05 0.70", "C -3.72 2.14 0.39", "C -2.50 1.45 0.62", "C -0.02 -4.31 -0.06", "C -1.27 -2.27 -0.47", "C -0.05 -2.95 -0.44", "H -1.27 -1.25 -0.83", "H -1.62 -0.47 0.97", "H -0.39 1.63 0.90", "H 0.46 1.73 -0.93", "H 1.80 -0.17 -1.51", "H 1.01 -1.44 -1.39"], "top_of_the_path": ["Li -0.55 -0.32 0.00", "C -1.38 2.22 1.01", "C -1.26 3.56 0.60", "C 1.23 -2.30 -1.01", "C 2.45 -2.87 -0.60", "C 2.53 0.06 -0.05", "C 3.69 -0.70 -0.25", "C 1.32 2.17 0.07", "C 2.51 1.45 0.01", "C 1.24 3.54 0.26", "C -3.67 -0.70 0.27", "C -3.65 -2.11 0.00", "C -2.44 -2.83 -0.27", "C -2.58 0.04 0.76", "C -3.71 2.15 0.33", "C -2.54 1.46 0.74", "C 0.01 -4.29 -0.33", "C -1.25 -2.25 -0.76", "C -0.01 -2.92 -0.74", "H -1.36 -1.31 -1.30", "H -1.82 -0.52 1.31", "H -0.55 1.74 1.51", "H 0.40 1.63 -0.11", "H 1.62 -0.47 0.14", "H 1.23 -1.34 -1.50"]}, "run_times": ["relaxation with r²SCAN+rVV10 in our DFT code (2 atoms): 4 s on 8 vCPUs (AMD EPYC).", "starting structures, relaxed by the learned potential PET-MAD-S 1.6 (74 atoms): 132 s on 4 vCPUs (AMD EPYC).", "r²SCAN+rVV10 relaxations in our DFT code, with searches for lower electronic states, 17 runs (74 to 75 atoms): 166 to 557 s each on 16 vCPUs (AMD EPYC, Intel Xeon).", "a search for resting places and paths, by the learned potential PET-MAD-S 1.6 (75 atoms): 398 s on 8 vCPUs (AMD EPYC).", "r²SCAN+rVV10 climbing elastic band in our DFT code, with a search for lower electronic states at its top (75 atoms): 1,680 s on 16 vCPUs (AMD EPYC).", "single points in our DFT code, with searches for lower electronic states, by r²SCAN+rVV10, rev-vdW-DF2, RPBE, 4 runs (1 to 75 atoms): 37 to 436 s each on 16 vCPUs (AMD EPYC).", "HSE06+rVV10 single point in our DFT code, started from r²SCAN+rVV10's, with searches for lower electronic states, 3 runs (74 to 75 atoms): 44 to 47 s each on one H200.", "single points in our DFT code, with searches for lower electronic states, by r²SCAN+rVV10 (74 atoms): 115 s on 16 vCPUs (AMD EPYC).", "HSE06+rVV10 single point in our DFT code, started from r²SCAN+rVV10's, with searches for lower electronic states (1 atoms): 12 s on one H100.", "r²SCAN+rVV10 relaxation of the solid metal in our DFT code (1 atoms): 8 s on 8 vCPUs (AMD EPYC)."]}